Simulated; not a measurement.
{"material": "amorphous SiO₂/largely crystalline HfO₂ with an oxide layer of 75% Dy and 25% Ba", "family": "dipole layers between amorphous silica and largely crystalline hafnia", "design": {"dopant": "Dy", "codopant": "Ba", "share": 25}, "added_cations_1e14_per_cm2": {"Ba": 1.81, "Dy": 5.44}, "method": "Learned potentials made this structure. NEP89 quenched the two films, and PET-MAD relaxed them, and then, with every mass set to 25 u, melted the middle of the stack at 5000 K, held it at 3200 K for 4.5 ps, cooled it to 1400 K in 9 ps and then to 100 K, and relaxed it. r²SCAN in our DFT code at 500 eV (PAW, Γ point, dipole correction) then relaxed it for up to 12 steps, towards 0.12 eV/Å. Atoms tagged 0 stayed where the potentials put them, and those tagged 2 moved as one body. The undoped stacks' and crystalline oxides' values were calculated beforehand in our DFT code, with the same PAW files. A threshold shift is the vacuum step of a blank, which is the same stack with a layer of HfO₂, less this stack's. The learned potential is poor for open 4f shells, so it melted Y in place of Dy, and only the DFT relaxation tells the two apart. There Dy is trivalent, with its 4f electrons held in the core, so their levels are left out of the gap.", "check_against_measurements": "This method missed its check: for six elements, differences between mean shifts were 0.32 V off, where 0.25 was allowed and predicting no change gives 0.44. That supports a large change's direction, and not its size. The other quantities are unchecked. No measured shift was compared for Ba. Measured with Dy alone, in other stacks: about −0.25 V from a 1 nm cap, of which an unknown share reached the interface (Van Elshocht et al., Journal of Vacuum Science and Technology B 27, 209, 2009).", "limits": "There is no silicon channel, gate metal or fixed charge, and the layer was put at the interface by hand. The potentials have no explicit long-range electrostatics. PET-MAD's energies favour large dipoles more than r²SCAN's do, so it probably exaggerates differences between layers. The slab's free faces can set its gap. The melt's height is fixed by an assumed volume for each oxide, which the added thickness mostly repeats.", "note": "This is one small glass. Its step scatters from glass to glass by 0.6 to 1.2 V, depending on the layer, so only the mean of many is a prediction. A state's shares are as our DFT code divides it among the atoms, and another division would give other shares.", "caution": "Some of these results are doubtful; see the notes after them.", "zero_of_the_shifts": "The blank only adds HfO₂ to HfO₂, which should shift nothing, yet its vacuum step lies 0.26 ± 0.05 V from that of the stack with no layer, for an unknown cause. So the zero of these shifts is unsure by about that much, and those from the blank were mostly more negative than the measured ones.", "threshold_shift_of_all_cells_V": {"mean": -0.667, "standard_error": 0.075, "cells": 128, "mean_from_the_stack_with_no_layer": -0.402}, "r2SCAN": {"vacuum_step_hafnia_less_silica_eV": -1.402, "slab_gap_eV": 3.903, "highest_filled_state_shares": {"Si": 0.04, "O": 0.93, "Hf": 0.0, "Ba": 0.02, "Dy": 0.0}, "lowest_empty_state_shares": {"Si": 0.01, "O": 0.53, "Hf": 0.36, "Ba": 0.02, "Dy": 0.07}, "threshold_shift_V": -0.69, "largest_force_left_eV_per_angstrom": 0.055, "dopants": {"Ba": {"effective_coordination_number": 5.53, "oxygen_bond_angstrom": 2.778, "share_of_its_oxygens_on_Si": 0.58, "share_of_its_oxygens_on_Hf": 0.33}, "Dy": {"effective_coordination_number": 5.18, "oxygen_bond_angstrom": 2.275, "share_of_its_oxygens_on_Si": 0.42, "share_of_its_oxygens_on_Hf": 0.54}}, "Si_O_Si_bridges": 43, "oxygens_on_one_Si": 10, "O_O_bonds": 0}, "structure_from_the_learned_potentials": {"cell_angstrom": [10.5, 10.5, 29.0], "elements": "Si O Si Si Si O O O O Si O O Si O O O O O Si O O Si O O Si Si O Si O Si O O O O Si O O Si O Si O O O Si Si O Si Si Si O Si O O O Si O O O O O O O O Si O O O O O Si O O O Hf Hf Hf Hf Hf Hf O Hf O Hf O O O O O Hf Hf O O O O Hf O O O Hf O O O O O Hf O O O O Hf Hf Hf Hf O O O O O O O O Hf O Hf O O O Hf O O O O Hf O O O O Hf O Hf O O Hf O Ba O O O Dy O O Dy O Ba O O O Dy Dy Dy O O Dy", "tags": "1111011000111011111000110010011000100100011110010011110001100100001101111212212111112121222112222111121212112122121122111121122111221122222212221111111111111111111", "positions_angstrom": [[5.74, 6.479, 13.759], [9.97, 10.053, 13.307], [4.793, 4.65, 11.481], [2.225, 7.162, 9.292], [8.864, 7.868, 6.177], [10.482, 1.539, 11.621], [1.526, 5.853, 9.99], [5.533, 2.681, 6.514], [7.373, 4.471, 5.874], [2.384, 2.802, 8.73], [6.664, 9.786, 11.442], [5.65, 3.434, 12.167], [2.773, 6.939, 14.493], [10.433, 10.126, 8.405], [4.458, 9.829, 9.923], [8.791, 1.181, 9.617], [6.297, 7.87, 9.744], [3.26, 1.677, 9.503], [7.883, 7.5, 9.302], [9.747, 3.645, 5.226], [7.304, 3.575, 8.319], [9.928, 2.061, 5.606], [5.236, 5.945, 12.315], [1.97, 10.115, 12.229], [4.35, 5.27, 8.634], [6.373, 3.944, 7.025], [2.188, 8.217, 10.516], [0.784, 9.171, 7.393], [3.167, 4.187, 8.515], [1.639, 4.47, 10.916], [7.926, 2.119, 11.837], [6.188, 0.344, 5.496], [8.029, 0.079, 7.341], [1.421, 7.861, 8.079], [9.216, 2.167, 10.811], [2.064, 2.247, 7.267], [4.922, 0.519, 7.848], [6.282, 1.946, 11.744], [10.311, 8.581, 6.256], [8.949, 4.845, 6.007], [3.718, 6.763, 8.714], [2.211, 7.654, 13.105], [4.386, 7.036, 14.498], [8.537, 4.478, 8.889], [4.609, 0.818, 9.385], [1.906, 10.106, 6.71], [2.13, 1.106, 6.133], [0.672, 0.542, 12.75], [5.07, 1.144, 6.348], [5.334, 5.141, 7.366], [5.529, 8.923, 10.748], [2.367, 5.344, 14.602], [5.722, 1.622, 10.272], [8.928, 8.091, 10.33], [7.746, 10.481, 5.735], [3.649, 1.097, 5.55], [9.071, 6.394, 5.502], [5.203, 4.89, 9.955], [1.965, 7.601, 15.758], [9.815, 1.931, 7.235], [0.899, 1.515, 5.135], [4.388, 8.51, 11.93], [9.45, 4.824, 7.564], [9.256, 0.728, 8.174], [8.181, 7.773, 7.662], [7.981, 8.925, 5.296], [1.311, 3.246, 9.851], [6.002, 1.202, 13.144], [8.751, 1.072, 5.018], [2.76, 8.705, 11.941], [7.978, 5.852, 9.495], [9.226, 3.655, 10.123], [1.734, 1.311, 20.288], [7.028, 9.204, 23.553], [6.848, 9.894, 16.764], [8.778, 6.62, 22.454], [5.276, 1.369, 22.451], [3.55, 4.966, 19.639], [5.276, 6.618, 22.455], [6.772, 3.004, 19.306], [7.023, 5.056, 19.641], [5.962, 8.176, 16.324], [1.791, 2.39, 18.315], [9.693, 5.955, 15.242], [1.775, 10.499, 23.922], [9.093, 4.112, 19.149], [0.031, 5.212, 21.974], [1.792, 6.483, 20.369], [0.027, 9.207, 23.554], [1.776, 6.619, 22.458], [0.023, 10.461, 21.969], [10.442, 1.534, 18.248], [3.732, 3.007, 18.924], [3.525, 10.456, 21.967], [0.027, 3.955, 23.555], [7.028, 2.482, 22.163], [1.774, 2.805, 23.979], [5.285, 6.187, 20.294], [8.811, 7.911, 18.669], [8.595, 8.532, 16.712], [8.733, 6.423, 20.308], [8.778, 8.056, 23.981], [5.328, 4.842, 18.308], [5.276, 10.497, 23.924], [7.113, 10.438, 19.886], [0.028, 7.737, 22.163], [6.38, 5.214, 14.614], [3.048, 6.216, 18.158], [8.775, 10.498, 23.928], [3.398, 0.008, 19.727], [8.778, 1.369, 22.453], [3.527, 9.205, 23.552], [0.024, 10.488, 19.832], [1.776, 8.059, 23.982], [5.254, 0.714, 20.326], [7.484, 6.303, 18.061], [7.029, 10.455, 21.968], [3.526, 7.731, 22.166], [6.755, 8.751, 18.866], [8.116, 0.364, 18.105], [6.976, 7.584, 13.729], [5.358, 2.722, 17.705], [0.026, 2.489, 22.16], [8.506, 2.346, 18.358], [0.101, 6.536, 18.307], [7.028, 7.732, 22.164], [8.774, 5.247, 23.925], [1.861, 7.852, 18.88], [8.761, 1.302, 20.322], [1.74, 9.299, 20.259], [5.277, 2.805, 23.978], [3.523, 5.204, 21.972], [0.01, 5.274, 19.911], [4.609, 2.868, 15.73], [7.024, 5.206, 21.97], [3.526, 2.482, 22.164], [5.275, 5.246, 23.928], [3.525, 3.954, 23.555], [8.778, 2.806, 23.981], [1.774, 1.371, 22.45], [3.714, 8.728, 18.797], [5.277, 8.056, 23.978], [7.027, 3.953, 23.553], [1.776, 5.248, 23.934], [9.999, 6.778, 12.158], [5.576, 0.733, 17.646], [1.319, 1.436, 13.968], [2.633, 0.647, 17.942], [6.492, 2.804, 14.683], [8.894, 9.234, 20.184], [7.336, 2.9, 16.749], [7.636, 9.879, 13.253], [7.441, 0.39, 15.177], [0.32, 10.009, 15.924], [1.554, 3.403, 16.539], [0.194, 9.038, 18.332], [0.67, 4.552, 12.149], [7.782, 6.629, 15.787], [5.192, 7.236, 18.061], [2.57, 3.142, 14.664], [1.556, 4.086, 19.488], [3.199, 4.305, 11.55], [0.914, 5.644, 16.343]]}, "structure_after_r2SCAN": {"cell_angstrom": [10.5, 10.5, 29.0], "elements": "Si O Si Si Si O O O O Si O O Si O O O O O Si O O Si O O Si Si O Si O Si O O O O Si O O Si O Si O O O Si Si O Si Si Si O Si O O O Si O O O O O O O O Si O O O O O Si O O O Hf Hf Hf Hf Hf Hf O Hf O Hf O O O O O Hf Hf O O O O Hf O O O Hf O O O O O Hf O O O O Hf Hf Hf Hf O O O O O O O O Hf O Hf O O O Hf O O O O Hf O O O O Hf O Hf O O Hf O Ba O O O Dy O O Dy O Ba O O O Dy Dy Dy O O Dy", "tags": "1111011000111011111000110010011000100100011110010011110001100100001101111212212111112121222112222111121212112122121122111121122111221122222212221111111111111111111", "positions_angstrom": [[5.658, 6.744, 13.638], [9.978, 10.192, 13.142], [4.857, 4.731, 11.463], [2.252, 7.198, 9.305], [8.864, 7.868, 6.177], [10.489, 1.651, 11.474], [1.601, 5.906, 10.126], [5.533, 2.681, 6.514], [7.373, 4.471, 5.874], [2.384, 2.802, 8.73], [6.716, 10.001, 11.287], [5.828, 3.586, 12.095], [2.722, 7.316, 14.449], [10.433, 10.126, 8.405], [4.466, 9.882, 9.907], [8.736, 1.225, 9.576], [6.335, 7.932, 9.772], [3.203, 1.652, 9.502], [7.906, 7.522, 9.306], [9.747, 3.645, 5.226], [7.304, 3.575, 8.319], [9.928, 2.061, 5.606], [5.107, 6.095, 12.25], [2.015, 10.343, 12.019], [4.35, 5.27, 8.634], [6.373, 3.944, 7.025], [2.27, 8.314, 10.459], [0.784, 9.171, 7.393], [3.167, 4.187, 8.515], [1.733, 4.464, 10.957], [7.902, 2.074, 11.814], [6.188, 0.344, 5.496], [8.029, 0.079, 7.341], [1.421, 7.861, 8.079], [9.164, 2.209, 10.761], [2.064, 2.247, 7.267], [4.922, 0.519, 7.848], [6.246, 1.996, 11.659], [10.311, 8.581, 6.256], [8.949, 4.845, 6.007], [3.718, 6.763, 8.714], [2.201, 7.989, 13.042], [4.338, 7.28, 14.448], [8.512, 4.512, 8.879], [4.59, 0.864, 9.364], [1.906, 10.106, 6.71], [2.13, 1.106, 6.133], [0.688, 0.674, 12.592], [5.07, 1.144, 6.348], [5.334, 5.141, 7.366], [5.588, 9.035, 10.725], [2.22, 5.767, 14.47], [5.671, 1.774, 10.177], [8.979, 8.075, 10.326], [7.746, 10.481, 5.735], [3.649, 1.097, 5.55], [9.071, 6.394, 5.502], [5.228, 4.931, 9.933], [1.919, 8.007, 15.693], [9.815, 1.931, 7.235], [0.899, 1.515, 5.135], [4.451, 8.675, 11.93], [9.45, 4.824, 7.564], [9.256, 0.728, 8.174], [8.181, 7.773, 7.662], [7.981, 8.925, 5.296], [1.33, 3.31, 9.856], [5.805, 1.29, 13.015], [8.751, 1.072, 5.018], [2.822, 8.928, 11.844], [7.93, 5.876, 9.467], [9.197, 3.718, 10.14], [1.556, 1.826, 19.975], [6.836, 9.722, 23.24], [6.701, 10.396, 16.491], [8.586, 7.138, 22.142], [5.084, 1.887, 22.139], [3.384, 5.462, 19.324], [5.084, 7.136, 22.143], [6.59, 3.51, 19.017], [6.836, 5.55, 19.345], [5.832, 8.708, 16.008], [1.622, 2.868, 17.963], [9.658, 6.382, 14.976], [1.583, 11.017, 23.61], [8.902, 4.646, 18.824], [-0.161, 5.73, 21.662], [1.595, 6.999, 20.049], [-0.164, 9.725, 23.241], [1.584, 7.137, 22.146], [-0.168, 10.979, 21.657], [10.264, 2.039, 17.969], [3.538, 3.51, 18.592], [3.333, 10.974, 21.655], [-0.164, 4.473, 23.243], [6.836, 3.0, 21.851], [1.583, 3.323, 23.667], [5.097, 6.693, 19.982], [8.634, 8.426, 18.392], [8.435, 9.003, 16.418], [8.548, 6.94, 20.006], [8.586, 8.574, 23.668], [5.155, 5.337, 18.011], [5.084, 11.015, 23.612], [6.923, 10.945, 19.581], [-0.164, 8.255, 21.851], [6.374, 5.528, 14.473], [2.888, 6.695, 17.867], [8.583, 11.016, 23.616], [3.221, 0.498, 19.413], [8.586, 1.887, 22.141], [3.336, 9.723, 23.24], [-0.159, 10.998, 19.539], [1.585, 8.577, 23.67], [5.063, 1.228, 20.02], [7.294, 6.805, 17.774], [6.837, 10.973, 21.656], [3.334, 8.249, 21.854], [6.574, 9.266, 18.544], [7.967, 0.862, 17.826], [6.869, 7.872, 13.531], [5.178, 3.245, 17.37], [-0.165, 3.007, 21.848], [8.328, 2.857, 18.091], [-0.104, 7.059, 18.005], [6.836, 8.25, 21.852], [8.582, 5.765, 23.613], [1.699, 8.363, 18.538], [8.572, 1.821, 20.025], [1.569, 9.801, 19.937], [5.085, 3.323, 23.665], [3.331, 5.722, 21.66], [-0.175, 5.797, 19.601], [4.46, 3.298, 15.404], [6.833, 5.724, 21.657], [3.334, 3.0, 21.852], [5.083, 5.764, 23.615], [3.334, 4.471, 23.243], [8.587, 3.324, 23.669], [1.582, 1.889, 22.137], [3.566, 9.215, 18.505], [5.085, 8.574, 23.666], [6.835, 4.471, 23.241], [1.585, 5.766, 23.622], [10.148, 6.902, 12.218], [5.431, 1.25, 17.351], [1.27, 1.626, 13.782], [2.453, 1.111, 17.629], [6.371, 3.066, 14.449], [8.697, 9.749, 19.903], [7.182, 3.38, 16.482], [7.63, 10.099, 13.151], [7.447, 0.876, 14.934], [0.117, 10.6, 15.752], [1.347, 3.763, 16.153], [-0.002, 9.547, 18.069], [0.912, 4.458, 12.315], [7.733, 7.029, 15.564], [5.028, 7.729, 17.723], [2.295, 3.565, 14.186], [1.334, 4.643, 19.004], [3.298, 4.234, 11.572], [0.827, 5.997, 16.196]]}, "notes_on_the_results": {"known_limit": "Where our DFT code holds a lanthanide's 4f shell in the core, it uses pslibrary's PAW files with an added f projector. That projector was set by agreement with VASP, so a repeat in VASP isn't wholly independent. "}, "run_times": ["melt and quench of 2 cells with the learned potential PET-MAD, 64 runs (163 atoms): 2,041 to 4,757 s each on 4 vCPUs (AMD EPYC, Intel Xeon).", "r²SCAN relaxation in our DFT code, 128 runs (163 atoms): 119 to 1,450 s each on 16 vCPUs (AMD EPYC, Intel Xeon).", "HSE06 single point in our DFT code, 4 runs (163 atoms): 458 to 1,595 s each on 16 vCPUs (AMD EPYC, Intel Xeon)."]}